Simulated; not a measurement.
{"formula": "Na2Sm2Ti3O10", "space_group": "I4/mmm", "property": "phonon spectrum", "method": {"name": "harmonic phonons by finite displacements in r²SCAN", "program": "Our DFT code for the forces and phonopy 4.13 for the interpolation, with our own scripts for the force constants and sums", "known_error": "In our tests of r²SCAN, 11 of 136 crystals with a measured structure had an imaginary mode, and in 7 crystals whose lowest mode was at 20i to 73i cm⁻¹, VASP's lay within 9 cm⁻¹ of it."}, "notes": ["The force constants are from frozen waves at 4 distinct wavevectors, on a superlattice that is at least 7 Å across.", "The LO–TO splitting is from Born charges and ε∞ found by perturbation theory in our DFT code with r²SCAN.", "The optical frequencies at Γ are without the shift of the longitudinal modes.", "The zone's boundary is listed only where a wave doubles the cell.", "The dispersion's lines are in the reciprocal axes of the conventional cell, and run from Γ up to the wave that doubles the primitive cell. A point with * is interpolated, which is least sure for the lowest branches, and can make a real mode imaginary. At ζ = 0 the longitudinal modes have their shift for that direction. On a superlattice under 10 Å across, a low mode with * can be off by half or more, as one was in our test of HfVGe.", "A negative frequency is an imaginary one.", "Wavevectors q are in the reciprocal axes of the conventional cell.", "Our tests of these vibrations against measurement had no crystal with a partly filled 4f shell in the core.", "The remaining notes are on the crystal's structure and ground state.", "Sm is calculated as trivalent, with its 4f electrons held in the core, so their moment and levels are left out. Its PAW file is pslibrary's, regenerated with an added f projector that was set by agreement with VASP.", "Sm's empty 4f level may really lie below the conduction band, and narrow the gap.", "The gap in r²SCAN is usually too narrow, unless a real 4f level lies inside it."], "caution": "Some of these results are doubtful; see the notes after them.", "values": {"has_imaginary_modes": true, "most_imaginary_frequency_cm-1": -263, "most_imaginary_at": "q = (1/2, 1/2, 0)", "highest_frequency_cm-1": 924, "optical_frequencies_at_gamma_cm-1": [-96, -96, 29, 29, 56, 56, 93, 93, 105, 105, 109, 128, 128, 147, 159, 168, 168, 175, 200, 200, 208, 224, 224, 230, 230, 240, 242, 277, 277, 285, 285, 290, 290, 309, 311, 438, 494, 514, 613, 613, 614, 614, 635, 656, 656, 711, 855, 902], "highest_longitudinal_frequency_at_gamma_cm-1": 910, "frequencies_at_zone_boundary_cm-1": {"q = (1/2, 1/2, 0)": [-263, -212, -211, -86, -75, -43, -37, 58, 58, 88, 88, 88, 96, 96, 99, 133, 160, 163, 180, 183, 215, 221, 249, 260, 280, 319, 341, 346, 398, 403, 424, 429, 432, 444, 446, 459, 459, 497, 497, 500, 502, 545, 550, 550, 568, 653, 764, 764, 848, 851, 924], "q = (1/2, 0, 1/2)": [-187, -24, 32, 53, 67, 84, 84, 92, 93, 110, 118, 121, 138, 142, 155, 160, 166, 174, 211, 215, 223, 235, 238, 245, 251, 252, 268, 292, 309, 315, 334, 350, 350, 351, 388, 399, 419, 457, 492, 526, 557, 568, 589, 592, 592, 641, 744, 744, 831, 834, 871], "q = (0, 0, 1)": [-96, -96, 25, 25, 26, 26, 54, 56, 56, 87, 93, 93, 112, 112, 116, 116, 159, 169, 169, 180, 183, 208, 209, 209, 213, 213, 234, 234, 242, 267, 276, 276, 288, 288, 288, 288, 309, 311, 459, 515, 519, 613, 613, 614, 614, 656, 656, 711, 747, 902, 910]}, "dispersion_cm-1": {"(ζ, 0, 0)": {"ζ = 0": [-96, 0, 0, 0, 21, 29, 29, 56, 82, 93, 93, 105, 109, 128, 128, 132, 147, 159, 168, 174, 175, 200, 208, 215, 224, 224, 230, 240, 242, 253, 277, 277, 285, 290, 290, 309, 311, 438, 470, 494, 514, 613, 615, 615, 628, 635, 656, 711, 817, 855, 902], "ζ = 1/2*": [-187, -18, 27, 53, 67, 84, 84, 91, 92, 116, 116, 121, 140, 142, 153, 157, 160, 190, 200, 217, 223, 236, 237, 245, 251, 252, 268, 292, 309, 315, 334, 350, 350, 351, 388, 399, 419, 457, 492, 526, 557, 568, 589, 592, 592, 641, 744, 744, 831, 834, 871], "ζ = 1": [-96, -96, 25, 25, 26, 26, 54, 56, 56, 87, 93, 93, 112, 112, 116, 116, 159, 169, 169, 180, 183, 208, 209, 209, 213, 213, 234, 234, 242, 267, 276, 276, 288, 288, 288, 288, 309, 311, 459, 515, 519, 613, 613, 614, 614, 656, 656, 711, 747, 902, 910]}, "(ζ, ζ, 0)": {"ζ = 0": [-96, 0, 0, 0, 21, 29, 29, 56, 82, 93, 93, 105, 109, 128, 128, 132, 147, 159, 168, 174, 175, 200, 208, 215, 224, 224, 230, 240, 242, 253, 277, 277, 285, 290, 290, 309, 311, 438, 470, 494, 514, 613, 615, 615, 628, 635, 656, 711, 817, 855, 902], "ζ = 1/4*": [-136, -116, -87, -13, 13, 58, 61, 71, 92, 94, 95, 101, 104, 141, 153, 157, 172, 173, 191, 205, 207, 207, 218, 221, 272, 290, 300, 305, 334, 338, 341, 350, 356, 369, 380, 393, 408, 455, 462, 492, 514, 579, 580, 581, 591, 648, 727, 768, 840, 846, 885], "ζ = 1/2": [-263, -212, -211, -86, -75, -43, -37, 58, 58, 88, 88, 88, 96, 96, 99, 133, 160, 163, 180, 183, 215, 221, 249, 260, 280, 319, 341, 346, 398, 403, 424, 429, 432, 444, 446, 459, 459, 497, 497, 500, 502, 545, 550, 550, 568, 653, 764, 764, 848, 851, 924]}, "(0, 0, ζ)": {"ζ = 0": [-96, -96, 0, 0, 0, 29, 29, 56, 56, 93, 93, 105, 105, 109, 128, 128, 159, 168, 168, 174, 185, 200, 200, 208, 224, 224, 230, 230, 242, 267, 277, 277, 285, 285, 290, 290, 309, 311, 460, 514, 519, 613, 613, 615, 615, 656, 656, 711, 747, 902, 910], "ζ = 1/2*": [-96, -96, 16, 16, 29, 29, 33, 56, 56, 93, 93, 100, 107, 107, 124, 124, 159, 169, 169, 177, 184, 203, 203, 208, 219, 219, 232, 232, 242, 267, 276, 276, 286, 286, 290, 290, 309, 311, 459, 515, 519, 613, 613, 614, 614, 656, 656, 711, 747, 902, 910], "ζ = 1": [-96, -96, 25, 25, 26, 26, 54, 56, 56, 87, 93, 93, 112, 112, 116, 116, 159, 169, 169, 180, 183, 208, 209, 209, 213, 213, 234, 234, 242, 267, 276, 276, 288, 288, 288, 288, 309, 311, 459, 515, 519, 613, 613, 614, 614, 656, 656, 711, 747, 902, 910]}}, "density_of_states": {"bin_width_cm-1": 50, "percent_of_modes": [3, 12, 8, 10, 10, 7, 6, 7, 4, 4, 3, 6, 3, 1, 1, 2, 3, 2, 0], "percent_imaginary": 5.9}, "mean_frequency_cm-1": null, "zero_point_energy_meV_per_atom": null, "vibrational_entropy_J_per_K_mol_atoms": null, "isochoric_heat_capacity_J_per_K_mol_atoms": null}, "structure": {"cell": {"a": 3.802, "c": 28.394}, "sites": [["Na", "4e", 0, 0, 0.288], ["Sm", "4e", 0, 0, 0.4247], ["Ti", "2a", 0, 0, 0], ["Ti", "4e", 0, 0, 0.1464], ["O", "4c", 0, 0.5, 0], ["O", "4e", 0, 0, 0.0674], ["O", "4e", 0, 0, 0.2079], ["O", "8g", 0, 0.5, 0.131]], "relaxed_in": "r²SCAN", "starting_structure": "a calculated one from the Materials Project"}, "ground_state": {"method": "r²SCAN", "program": "our DFT code", "energy_above_hull_meV_per_atom": 46, "magnetic_order_without_4f_moments": "none"}, "notes_on_the_results": {"notes": ["There are imaginary modes at 4 of the 4 wavevectors that were calculated. The lowest calculated mode is 263i cm⁻¹ at q = (1/2, 1/2, 0). It has 100% of its kinetic energy on O, and moves the atoms mostly perpendicular to c. O moves furthest. So the crystal would distort at 0 K.", "The sums over the modes don't count as values, since they need every mode to be real. With every imaginary mode, which is 5.9% of all, taken as a real one of the same size, the sums over the zone give a mean frequency of 324 cm⁻¹, a zero-point energy of 60.2 meV per atom, and at 298 K an entropy of 24.6 and a heat capacity of 19.7 J/(K·mol of atoms). The lowest gap in the spectrum runs from 628 to 635 cm⁻¹."]}, "run_times": {"this_property": ["Our DFT code, r²SCAN single point (17 atoms, 200 k-points): 19 s on 4 vCPUs (AMD EPYC).", "Our DFT code, r²SCAN single point, 51 runs: from 18 s (17 atoms, 200 k-points) to 74 s (34 atoms, 100 k-points) on 16 vCPUs, summing to 34 min.", "Our DFT code, r²SCAN DFPT permittivity and Born charges with their ground state (17 atoms, 81 k-points, 400-point k-mesh for the field's response in a reduced basis): 6.2 min on 16 vCPUs (AMD EPYC).", "phonopy, phonon spectrum and thermal properties from given force constants (17 atoms): 15 s on 4 vCPUs (Intel Xeon).", "phonopy, phonon density of states from given force constants (17 atoms): 7 s on 4 vCPUs (Intel Xeon).", "phonopy, phonon dispersion from given force constants (17 atoms): 2 s on 4 vCPUs (Intel Xeon).", "Together these used 11 vCPU-hours."]}}